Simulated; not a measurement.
{"film": "amorphous InGaZnO₄ of low density (5.24 g/cm³)", "defect": "one added H", "method": "Plane-wave PAW DFT in VASP 6.6.1, with the potentials In_d, Ga_d_GW, Zn, O and H, at 450 eV, in a periodic amorphous cell of about 72 metal atoms, made self-consistent at the one k-point (¼, ¼, ¼). Each run begins with a rough one in PBEsol, which in a charged cell gives a BRMIX warning, as it starts from neutral atoms. Every run is a single point at a structure that r²SCAN relaxed in our DFT code, in a cell that a learned potential had quenched. A defect's structure is a minimum from a search about one site. It needn't be the lowest there, nor its charge the stable one. The cell has one defect for about 100 O, and a uniform background cancels any charge. Its O are matched to the perfect film's by the least movement, which also names any vacant site, and a distance from the defect is from the nearest of that site and its H. r²SCAN and LAK are meta-GGAs, and HSE06 is a screened hybrid. A shift is a core electron's binding energy, as XPS sees it, less its element's mean in the perfect cell. An initial-state shift has no hole, and is that of the depth of r²SCAN's 1s level, for the metals too. A shift with the hole comes from the cost in total energy of taking an electron from one atom's O 1s, In 3d, Ga 2p or Zn 2p shell and out of the cell, while the valence electrons relax, without spin, and the atoms and the other core electrons are held. That cost less the 1s level's depth is set against its mean over eight O, or two atoms of that metal, drawn at random from the perfect cell, and the difference is added to the initial-state shift. A defect's cell is aligned with the perfect one on the levels of the half of the atoms that lie furthest from the defect. The atoms described are any hydroxyl's O, the nearest metal to any H on metal and, where electrons are trapped, the nearby metal or pair of metals whose spheres gain most s electrons in r²SCAN. Beside an H, those must also match the metals that hold the electrons in our DFT code. If that leaves no O or no metal, the most changed one is added, which is that within 4 Å whose 1s level the defect moves most, up or down. In, Ga and Zn count as bonded to O within 2.65, 2.35 and 2.5 Å, and to H within 2.45, 2.2 and 2.25, and H to O within 1.3.", "film's_making": "The film is modelled by 8 cubic, periodic and stoichiometric cells of 168 atoms, with no surface and no hydrogen of their own. A learned potential cooled each from a melt, at 10 K/ps from 1,900 to 700 K, in a swollen box that it then released, which left it less dense, with wider voids. r²SCAN relaxed the cells to zero pressure, though a cube keeps a shear stress of about 1 GPa, and aged them: it put a vacancy (neutral, and +2) or a proton at each O, or a hydride beside each metal atom, relaxed, undid that and relaxed again, and kept any form that was over 0.04 eV lower with no O–O or metal–metal bond. A wider search can still find lower ones. A sputtered or ALD film isn't made so, and its structure may differ.", "known_errors": "An initial-state shift can have the wrong sign beside a defect: in our first 450 or so defects, r²SCAN's hole added 0.4 to 1.0 eV at a hydroxyl, and took 0.3 to 1.0 eV from a metal with trapped electrons, 0.2 ± 0.1 from a hydride's metal and 0.1 ± 0.2 from an O beside a vacancy. Beside a charged defect that was alone, with no free carriers, the shifts would be roughly 0.2 eV higher for each positive charge and lower for each negative one, which can be 100% of them, and that isn't added. The few drawn atoms leave the zero of the shifts with a hole unsure by about 0.04 eV, or 8% of a shift of 0.5 eV. In five defects' cells, a cutoff of 600 eV or four k-points moved r²SCAN's shifts by at most 0.01 eV, or 2% of their mean size. Between gases, such shifts were within about 5% of those of PySCF with all electrons, though each metal had only two or three gases. No larger cell was tried, and no second code has repeated a film.", "lab_check": "Against hydroxyls' measured O 1s shifts in eight crystalline hydroxides and oxyhydroxides, r²SCAN's were 14% (0.16 eV) off on average, mostly too small, which passes our bar of 25%. LAK's and HSE06's were 12% off. In amorphous InGaZnO₄, ZnGa₂O₄ and ZnAl₂O₄, seven separations of O 1s from a metal's line, less the same in that metal's own oxide, were 92% (0.23 eV) off in r²SCAN, which misses that bar, though the sources themselves scatter by 0.1 to 0.3 eV. The shifts of metal–metal bonds in GaSe and InSe had the right sign and were 33% too small, but are too few for a test. No shift at a vacancy or a hydride was checked.", "series": "XPS shifts: added H atoms in amorphous InGaZnO₄ of low density (5.24 g/cm³)", "cell": {"name": "cell 2, site 117", "atoms_with_no_defect": "In24 Ga24 Zn24 O96", "side_Å": 13.11, "film's_density_g/cm³": 5.24}, "charge": "+1", "hydrogen_is": "a hydroxyl", "atoms_within_4_Å_of_the_defect_or_described_below,_by_their_numbers_in_this_cell,_xyz_in_Å": "H 168: 0.00 0.00 0.00; O 129: 0.48 -0.78 -0.30; O 102: -1.27 1.64 0.61; O 109: 1.68 1.59 -0.21; Ga 34: 0.45 2.12 1.09; Ga 39: -1.00 -1.72 -1.45; Ga 27: 2.46 -0.13 -0.55; Ga 28: -2.47 0.26 0.88; O 105: -2.44 -1.07 -0.35; Zn 54: 0.59 -2.61 0.84; O 106: 0.58 1.12 2.61; O 137: -0.40 -0.80 -2.97; O 124: -0.36 -3.27 -0.67; O 117: 1.69 -1.93 2.29; O 132: -2.21 -0.25 2.65; Ga 37: 1.09 0.14 -3.30; O 74: 2.95 -1.90 -0.20; O 149: 2.70 -0.09 -2.37; Ga 33: 1.72 2.85 -1.67; Ga 40: -0.98 0.74 3.61; In 7: 1.83 -0.26 3.49", "atoms": [{"line": "O 1s of atom 129", "is": "a hydroxyl's O", "neighbours_(and_how_many_O_each_metal_has)": "Ga at 2.09 Å (5 O), Ga at 2.10 Å (5 O), Zn at 2.15 Å (4 O); H at 0.968 Å", "from_the_defect_Å": 0.97, "in_the_perfect_film": "Ga at 1.87 Å (4 O), Ga at 1.94 Å (5 O), Zn at 1.99 Å (4 O)", "moved_from_there_Å": 0.13, "initial-state_shift_in_r²SCAN_eV": 1.03, "of_which_the_change_from_the_perfect_film_eV": 1.65, "shift_with_the_hole_eV": {"r²SCAN": 1.72, "LAK": 1.84, "HSE06": 1.73}}, {"line": "Ga 2p of atom 27", "is": "the most changed metal within 4 Å", "neighbours": "O at 1.84, 1.87, 1.92, 2.07 and 2.09 Å; nearest metal Ga at 3.08 Å", "from_the_defect_Å": 2.52, "in_the_perfect_film": "O at 1.86, 1.87, 1.87 and 1.92 Å; nearest metal Ga at 2.99 Å", "moved_from_there_Å": 0.33, "initial-state_shift_in_r²SCAN_eV": 0.62, "of_which_the_change_from_the_perfect_film_eV": 0.45, "shift_with_the_hole_eV": {"r²SCAN": 0.63, "LAK": 0.67, "HSE06": 0.69}}], "other_atoms_within_4_Å": {"columns": "the atom (and its neighbours), its distance from the defect in Å, its initial-state shift in r²SCAN, and the change in that from the perfect film, in eV", "rows": ["O 102 (Ga2Zn) 2.16 -0.01 0.26", "O 109 (Ga3) 2.33 0.67 0.19", "Ga 34 (4 O) 2.42 0.01 0.25", "Ga 39 (5 O) 2.46 -0.17 0.39", "Ga 28 (4 O) 2.64 0.13 0.21", "O 105 (Ga2Zn) 2.69 0.31 0.29", "Zn 54 (4 O) 2.80 0.35 0.42", "O 106 (InGa2) 2.90 0.10 0.09", "O 137 (InGa2) 3.10 0.15 0.18", "O 124 (InGaZn) 3.36 -0.01 0.50", "O 117 (In2Zn2) 3.44 0.26 0.13", "O 132 (Ga2Zn) 3.46 0.10 0.06", "Ga 37 (4 O) 3.48 0.10 0.09", "O 74 (Ga2Zn) 3.52 0.32 0.20", "O 149 (InGa2) 3.59 0.23 0.12", "Ga 33 (5 O) 3.73 0.16 0.06", "Ga 40 (4 O) 3.81 0.08 0.03", "In 7 (5 O) 3.95 -0.30 0.06"]}, "initial-state_shifts_in_r²SCAN_of_the_cell's_95_O_other_than_a_hydroxyl's": {"mean_change_from_the_perfect_film_of_the_10_within_4_Å_eV": 0.2, "greatest_eV": {"here": 1.06, "at_the_same_sites_in_the_perfect_film": 0.97}, "number_over_+0.8_eV": {"here": 2, "at_the_same_sites_in_the_perfect_film": 1}}, "rough_addition_to_the_shifts_beside_the_defect_if_it_were_alone,_with_no_background_or_free_carriers,_as_a_point_charge_in_the_film's_calculated_static_permittivity_eV": 0.25, "mean_seconds_for_one_hole_on_16_vCPUs,_with_the_last_two_starting_from_r²SCAN's_orbitals": {"the start in PBEsol": 316, "r²SCAN": 590, "LAK": 698, "HSE06": 3012}, "run_times": ["r²SCAN ground state, with core levels and field gradients, in VASP, 2 runs (168 to 169 atoms): 844 to 1,088 s each on 16 vCPUs (AMD EPYC, Intel Xeon).", "single points with a core hole in r²SCAN, then LAK, then HSE06, in VASP, 2 runs (169 atoms): 4,086 to 5,148 s each on 16 vCPUs (AMD EPYC, Intel Xeon).", "LAK ground state, with core levels and field gradients, in VASP (169 atoms): 924 s on 16 vCPUs (AMD EPYC).", "HSE06 ground state, with core levels and field gradients, in VASP (169 atoms): 4,106 s on 16 vCPUs (AMD EPYC)."]}